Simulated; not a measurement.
{"formula": "CuMgO2", "space_group": "Cmme", "property": "Bader charges", "method": {"name": "r²SCAN, with Bader's analysis of the density", "program": "our DFT code", "known_error": "In our tests on over 100 crystals, our DFT code's and VASP's mean charges of an element differed by 0.01 e in the median, and by about 0.3 e at most, in perchlorates, where our DFT code's match a calculation with all the electrons."}, "notes": ["Sites are numbered by element in the order of the structure's list, and are given only where an element's atoms differ by 0.05 e or more.", "A Bader charge is not an oxidation state: in a salt it's usually smaller, and in an alloy it also counts how the atoms share the space.", "Our own script averages the atoms' charges, and gives any maximum of the density on a bond between two like atoms of a non-metal or metalloid to those atoms.", "The remaining notes are on the crystal's structure and ground state.", "r²SCAN can choose the wrong magnetic order, or give one to a crystal that really has none."], "caution": "The crystal's structure or ground state is in some doubt; see the notes after the results.", "structure": {"cell": {"a": 6.069, "b": 8.147, "c": 3.05}, "sites": [["Cu", "4e", 0.25, 0.25, 0], ["Mg", "4d", 0, 0, 0.5], ["O", "4a", 0.25, 0, 0], ["O", "4g", 0, 0.25, 0.4015]], "relaxed_in": "r²SCAN", "starting_structure": "a calculated one from the Materials Project"}, "values": {"mean_charges_e": {"Cu": 1.1, "Mg": 1.75, "O": -1.43}, "charges_of_unlike_sites_e": {"O1": -1.5, "O2": -1.36}, "mean_basin_volumes_Å3": {"Cu": 8.9, "Mg": 4.6, "O": 12.1}}, "ground_state": {"method": "r²SCAN", "program": "our DFT code", "energy_above_hull_meV_per_atom": 38, "magnetic_order": "antiferromagnetic"}, "notes_on_the_results": {"notes": ["The remaining notes are on the crystal's structure and ground state.", "Learned potentials relaxed some other structures of this formula and put them higher, and DFT didn't calculate them, so one may still be lower.", "Without a U, the gap in r²SCAN of a compound with moments on an open d shell can be several times too narrow."]}, "run_times": {"this_property": ["Our DFT code, r²SCAN single point with Bader charges (16 atoms, 270 k-points, spin-polarised): 24 s on 16 vCPUs (AMD EPYC)."]}}